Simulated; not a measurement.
{"formula": "SrCd3Ti4O12", "space_group": "Im-3", "property": "refractive index and optical absorption", "method": {"name": "r²SCAN by independent particles, moved to HSE06's gap, without excitons, local fields, phonons or spin–orbit coupling", "program": "dft", "known_error": "In our tests on 54 crystals with direct gaps over 1.2 eV, it missed the refractive index measured below the gap by 3% on average, while Abbe numbers were about a quarter too high, and absorption near the edge was often only half the measured."}, "notes": ["The onsets share the error of HSE06's gap. In our tests on 25 oxides of early transition metals to which it gave 2 to 4 eV, HSE06 missed the measured gap, mostly an edge of absorption, by 0.4 eV on average, and was usually too wide.", "The remaining notes are on the crystal's structure and ground state.", "The gap in r²SCAN is typically 20 to 30% too narrow, by our tests."], "values": {"refractive_index_at_long_wavelengths": 2.35, "electronic_permittivity": 5.5, "refractive_index_at_589_nm": 2.46, "abbe_number": 16, "onset_of_direct_absorption_at_1_per_μm_eV": 3.7, "onset_above_band_gap_eV": 0.1, "onset_of_direct_absorption_at_10_per_μm_eV": 3.81, "direct_absorption_at_589_nm_per_μm": 0, "efficiency_of_an_ideal_solar_cell_0.5_μm_thick_by_direct_absorption_percent": 0.6}, "structure": {"cell": {"a": 7.657}, "sites": [["Sr", "2a", 0, 0, 0], ["Cd", "6b", 0, 0.5, 0.5], ["Ti", "8c", 0.25, 0.25, 0.25], ["O", "24g", 0, 0.2042, 0.2874]], "relaxed_in": "r²SCAN", "starting_structure": "a calculated one from the Open Quantum Materials Database"}, "ground_state": {"method": "r²SCAN", "program": "dft", "energy_above_hull_meV_per_atom": 15, "magnetic_order": "none"}, "notes_on_the_results": {"notes": ["Every transition is moved up by 1.08 eV, which makes the least direct gap 3.60 eV, as in HSE06. That is also its band gap.", "The transition across r²SCAN's least direct gap, at H, is weak: its Kane energy 2|p|²/m is 0.01 eV, as a mean over polarisations. That is summed over the 3 transitions within about 0.03 eV of the lowest. The first transition at that point whose mean Kane energy is 1 eV or more lies 0.14 eV higher.", "Up to 11 eV, the mean ε₂, smoothed by 0.1 eV, has peaks of 9.9 at 5.5 eV and 4.7 at 8.9 eV."]}, "run_times": {"this_property": ["HSE06 single point (20 atoms, 4×4×4 k-mesh): 23 s on 16 vCPUs (Intel Xeon).", "r²SCAN single point with independent-particle optics (20 atoms, 5×5×5 k-mesh, 173 bands, k·p interpolation between the k-points): 2.7 min on 4 vCPUs (Intel Xeon).", "r²SCAN single point with independent-particle optics (20 atoms, 5×5×5 k-mesh, 1 k-point for the optics, 55 empty bands): 30 s on 4 vCPUs (Intel Xeon).", "Together these used 19 vCPU-minutes."]}}